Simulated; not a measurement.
{"material": "amorphous Zn₀.₆Si₀.₄O₁.₄ on GaN", "family": "amorphous insulators on GaN and silicon carbide", "design": {"channel": "GaN", "host": "Zn", "guest": "Si", "share": 0.4, "nitrogen": 0}, "what": "one periodic stack of amorphous Zn₀.₆Si₀.₄O₁.₄ and GaN(0001), with two interfaces", "formula": "Ga120Zn33H18N120O86Si22", "method": "Quenched from the melt with the learned potential PET-MAD, and partly relaxed in r²SCAN with the channel's inner planes held. The barriers use this stack's line-up, HSE06 edges for the channel, and dielectric-dependent PBE0 edges for the vibrating glass. The channel is two mirrored halves, whose backs are capped with hydrogen and face each other across a gap.", "check_against_measurements": {"summary": "Barriers for holes were compared with 18 photoemission values from three groups, mostly of simple oxides on GaN. A change of insulator within one group's values was 0.63 eV off, against 1.03 eV for predicting no change, but among the metal oxides alone it was hardly better than predicting no change. Barriers for electrons failed the same check (1.6 eV off, no better than no change), and oxynitrides, the interface's own dipole and the other properties are unchecked.", "properties": {"barrier for holes": {"bar": "missed, with an error in a change of 0.63 eV, where 0.5 was allowed and predicting no change gives 1.03", "least_change_taken_as_resolved": "0.65 eV"}}, "failed": {"barrier for electrons": "an error in a change of 1.63 eV, against a bar of 0.50 and 1.60 for predicting no change"}}, "known_limit": "Against 12 measured cases on GaN and SiC, ten of this method's conduction edges were within about 0.8 eV, as often high as low. MgO's was about 3 eV too low, and that of an oxide of Al and Ti 1.5 eV too high. So a change in the barrier for electrons between insulators was no better than predicting none.", "caveats": ["By our own rule, a cell is partly crystallised if its cations' strongest Bragg peak is over half a perfect crystal's. Glassy ones have 0.15 to 0.4 of it, and some lie between.", "The hybrid's gaps of these glasses can miss those of real films by about 2 eV either way. Silica's is 9.9 eV against a measured 8.9 (Afanas'ev and Stesmans, 2000), and MgO's barriers on GaN are 2.3 eV for holes and 0.1 for electrons, against a measured 1.2 and 2.8 (Supardan and colleagues, 2019)."], "against_photoemission": "This very pair wasn't compared. In the check's ZnO on GaN, the barrier for holes is 0.71 eV below one group's measured value. This design may miss by another amount.", "quench_ps": 14.1, "partly_crystallised": false, "strongest_bragg_peak_of_the_cations": 0.198, "barriers_ev": {"electrons": 1.489, "holes": 1.248}, "r2scan_gap_at_one_k_point_ev": 1.795, "largest_force_left_ev_angstrom": 0.049, "structure_from_learned_potential": {"lattice_angstrom": [[9.567, 5.524, 0.0], [-9.567, 5.524, 0.0], [0.0, 0.0, 48.089]], "sites_fractional": [["Ga", 0.0025, 0.5092, 0.5836], ["Ga", 0.1678, 0.8383, 0.5834], ["Ga", 0.9972, 0.9958, 0.5835], ["Ga", 0.1608, 0.3284, 0.5848], ["Ga", 0.3306, 0.6637, 0.5837], ["Ga", 0.3357, 0.1702, 0.5843], ["Ga", 0.4982, 0.5011, 0.5838], ["Ga", 0.6658, 0.8328, 0.5827], ["Ga", 0.5014, 0.0025, 0.5823], ["Ga", 0.6655, 0.3341, 0.5807], ["Ga", 0.8282, 0.6648, 0.5816], ["Ga", 0.8347, 0.1693, 0.5813], ["N", 0.1701, 0.6732, 0.5699], ["N", 0.3358, 0.0034, 0.5704], ["N", 0.1647, 0.1639, 0.5709], ["N", 0.3283, 0.4955, 0.5708], ["N", 0.4985, 0.8338, 0.5708], ["N", 0.4999, 0.3365, 0.5698], ["N", 0.6633, 0.6674, 0.5687], ["N", 0.8328, 0.0004, 0.5703], ["N", 0.6662, 0.1664, 0.5687], ["N", 0.8325, 0.5004, 0.5692], ["N", 0.9983, 0.83, 0.5698], ["N", 0.0006, 0.3389, 0.5706], ["Ga", 0.1673, 0.6678, 0.5295], ["Ga", 0.3336, 0.0006, 0.5295], ["Ga", 0.1667, 0.1666, 0.53], ["Ga", 0.3326, 0.4991, 0.53], ["Ga", 0.4996, 0.8331, 0.5296], ["Ga", 0.4995, 0.334, 0.5293], ["Ga", 0.6658, 0.6663, 0.5289], ["Ga", 0.8334, 0.9995, 0.5294], ["Ga", 0.6664, 0.1664, 0.5286], ["Ga", 0.8338, 0.5003, 0.529], ["Ga", 0.0, 0.8328, 0.5293], ["Ga", 0.001, 0.3349, 0.5297], ["N", 0.0, 0.5, 0.5161], ["N", 0.1667, 0.8333, 0.5161], ["N", 0.0, 0.0, 0.5161], ["N", 0.1667, 0.3333, 0.5161], ["N", 0.3333, 0.6667, 0.5161], ["N", 0.3333, 0.1667, 0.5161], ["N", 0.5, 0.5, 0.5161], ["N", 0.6667, 0.8333, 0.5161], ["N", 0.5, 0.0, 0.5161], ["N", 0.6667, 0.3333, 0.5161], ["N", 0.8333, 0.6667, 0.5161], ["N", 0.8333, 0.1667, 0.5161], ["Ga", 0.0, 0.5, 0.4754], ["Ga", 0.1667, 0.8333, 0.4754], ["Ga", 0.0, 0.0, 0.4754], ["Ga", 0.1667, 0.3333, 0.4754], ["Ga", 0.3333, 0.6667, 0.4754], ["Ga", 0.3333, 0.1667, 0.4754], ["Ga", 0.5, 0.5, 0.4754], ["Ga", 0.6667, 0.8333, 0.4754], ["Ga", 0.5, 0.0, 0.4754], ["Ga", 0.6667, 0.3333, 0.4754], ["Ga", 0.8333, 0.6667, 0.4754], ["Ga", 0.8333, 0.1667, 0.4754], ["N", 0.1667, 0.6667, 0.4621], ["N", 0.3333, 1.0, 0.4621], ["N", 0.1667, 0.1667, 0.4621], ["N", 0.3333, 0.5, 0.4621], ["N", 0.5, 0.8333, 0.4621], ["N", 0.5, 0.3333, 0.4621], ["N", 0.6667, 0.6667, 0.4621], ["N", 0.8333, 1.0, 0.4621], ["N", 0.6667, 0.1667, 0.4621], ["N", 0.8333, 0.5, 0.4621], ["N", 0.0, 0.8333, 0.4621], ["N", 1.0, 0.3333, 0.4621], ["Ga", 0.1667, 0.6667, 0.4214], ["Ga", 0.3333, 1.0, 0.4214], ["Ga", 0.1667, 0.1667, 0.4214], ["Ga", 0.3333, 0.5, 0.4214], ["Ga", 0.5, 0.8333, 0.4214], ["Ga", 0.5, 0.3333, 0.4214], ["Ga", 0.6667, 0.6667, 0.4214], ["Ga", 0.8333, 1.0, 0.4214], ["Ga", 0.6667, 0.1667, 0.4214], ["Ga", 0.8333, 0.5, 0.4214], ["Ga", 0.0, 0.8333, 0.4214], ["Ga", 1.0, 0.3333, 0.4214], ["N", 0.0, 0.5, 0.4081], ["N", 0.1667, 0.8333, 0.4081], ["N", 0.0, 0.0, 0.4081], ["N", 0.1667, 0.3333, 0.4081], ["N", 0.3333, 0.6667, 0.4081], ["N", 0.3333, 0.1667, 0.4081], ["N", 0.5, 0.5, 0.4081], ["N", 0.6667, 0.8333, 0.4081], ["N", 0.5, 0.0, 0.4081], ["N", 0.6667, 0.3333, 0.4081], ["N", 0.8333, 0.6667, 0.4081], ["N", 0.8333, 0.1667, 0.4081], ["Ga", 0.0, 0.5, 0.3674], ["Ga", 0.1667, 0.8333, 0.3674], ["Ga", 0.0, 0.0, 0.3674], ["Ga", 0.1667, 0.3333, 0.3674], ["Ga", 0.3333, 0.6667, 0.3674], ["Ga", 0.3333, 0.1667, 0.3674], ["Ga", 0.5, 0.5, 0.3674], ["Ga", 0.6667, 0.8333, 0.3674], ["Ga", 0.5, 0.0, 0.3674], ["Ga", 0.6667, 0.3333, 0.3674], ["Ga", 0.8333, 0.6667, 0.3674], ["Ga", 0.8333, 0.1667, 0.3674], ["N", 0.1667, 0.6667, 0.3541], ["N", 0.3333, 1.0, 0.3541], ["N", 0.1667, 0.1667, 0.3541], ["N", 0.3333, 0.5, 0.3541], ["N", 0.5, 0.8333, 0.3541], ["N", 0.5, 0.3333, 0.3541], ["N", 0.6667, 0.6667, 0.3541], ["N", 0.8333, 1.0, 0.3541], ["N", 0.6667, 0.1667, 0.3541], ["N", 0.8333, 0.5, 0.3541], ["N", 0.0, 0.8333, 0.3541], ["N", 1.0, 0.3333, 0.3541], ["H", 0.3333, 1.0, 0.3329], ["H", 0.1667, 0.1667, 0.3329], ["H", 0.3333, 0.5, 0.3329], ["H", 0.5, 0.8333, 0.3329], ["H", 0.6667, 0.6667, 0.3329], ["H", 0.6667, 0.1667, 0.3329], ["H", 0.8333, 0.5, 0.3329], ["H", 0.0, 0.8333, 0.3329], ["H", 1.0, 0.3333, 0.3329], ["Ga", 0.0057, 0.5035, 0.0001], ["Ga", 0.1697, 0.8348, 0.0], ["Ga", 0.0038, 0.0069, 0.0014], ["Ga", 0.1688, 0.3358, 0.9999], ["Ga", 0.337, 0.6683, 0.0018], ["Ga", 0.3303, 0.1624, 0.0013], ["Ga", 0.4991, 0.4967, 0.9982], ["Ga", 0.6692, 0.8325, 0.9995], ["Ga", 0.4978, 0.0009, 0.9995], ["Ga", 0.6706, 0.3376, 0.9984], ["Ga", 0.836, 0.6676, 0.9999], ["Ga", 0.8335, 0.1676, 0.0003], ["N", 0.1684, 0.6675, 0.0146], ["N", 0.334, 0.9976, 0.0148], ["N", 0.1686, 0.1716, 0.0141], ["N", 0.3339, 0.4995, 0.0133], ["N", 0.505, 0.8374, 0.0127], ["N", 0.5015, 0.3295, 0.0127], ["N", 0.667, 0.6647, 0.0127], ["N", 0.8332, 0.0005, 0.0137], ["N", 0.667, 0.1684, 0.012], ["N", 0.8372, 0.5011, 0.0128], ["N", 0.0032, 0.8384, 0.0127], ["N", 0.002, 0.3355, 0.013], ["Ga", 0.1666, 0.6667, 0.0544], ["Ga", 0.3334, 0.9992, 0.0545], ["Ga", 0.1672, 0.1676, 0.0544], ["Ga", 0.3336, 0.4994, 0.0538], ["Ga", 0.5012, 0.8345, 0.0537], ["Ga", 0.5007, 0.3331, 0.0534], ["Ga", 0.6664, 0.6661, 0.0534], ["Ga", 0.8329, 0.9998, 0.054], ["Ga", 0.6665, 0.1672, 0.0533], ["Ga", 0.8338, 0.4999, 0.0536], ["Ga", 0.0008, 0.8339, 0.0537], ["Ga", 0.0008, 0.3341, 0.0538], ["N", 0.0, 0.5, 0.0673], ["N", 0.1667, 0.8333, 0.0673], ["N", 0.0, 0.0, 0.0673], ["N", 0.1667, 0.3333, 0.0673], ["N", 0.3333, 0.6667, 0.0673], ["N", 0.3333, 0.1667, 0.0673], ["N", 0.5, 0.5, 0.0673], ["N", 0.6667, 0.8333, 0.0673], ["N", 0.5, 0.0, 0.0673], ["N", 0.6667, 0.3333, 0.0673], ["N", 0.8333, 0.6667, 0.0673], ["N", 0.8333, 0.1667, 0.0673], ["Ga", 0.0, 0.5, 0.108], ["Ga", 0.1667, 0.8333, 0.108], ["Ga", 0.0, 0.0, 0.108], ["Ga", 0.1667, 0.3333, 0.108], ["Ga", 0.3333, 0.6667, 0.108], ["Ga", 0.3333, 0.1667, 0.108], ["Ga", 0.5, 0.5, 0.108], ["Ga", 0.6667, 0.8333, 0.108], ["Ga", 0.5, 0.0, 0.108], ["Ga", 0.6667, 0.3333, 0.108], ["Ga", 0.8333, 0.6667, 0.108], ["Ga", 0.8333, 0.1667, 0.108], ["N", 0.1667, 0.6667, 0.1213], ["N", 0.3333, 1.0, 0.1213], ["N", 0.1667, 0.1667, 0.1213], ["N", 0.3333, 0.5, 0.1213], ["N", 0.5, 0.8333, 0.1213], ["N", 0.5, 0.3333, 0.1213], ["N", 0.6667, 0.6667, 0.1213], ["N", 0.8333, 1.0, 0.1213], ["N", 0.6667, 0.1667, 0.1213], ["N", 0.8333, 0.5, 0.1213], ["N", 0.0, 0.8333, 0.1213], ["N", 1.0, 0.3333, 0.1213], ["Ga", 0.1667, 0.6667, 0.162], ["Ga", 0.3333, 1.0, 0.162], ["Ga", 0.1667, 0.1667, 0.162], ["Ga", 0.3333, 0.5, 0.162], ["Ga", 0.5, 0.8333, 0.162], ["Ga", 0.5, 0.3333, 0.162], ["Ga", 0.6667, 0.6667, 0.162], ["Ga", 0.8333, 1.0, 0.162], ["Ga", 0.6667, 0.1667, 0.162], ["Ga", 0.8333, 0.5, 0.162], ["Ga", 0.0, 0.8333, 0.162], ["Ga", 1.0, 0.3333, 0.162], ["N", 0.0, 0.5, 0.1753], ["N", 0.1667, 0.8333, 0.1753], ["N", 0.0, 0.0, 0.1753], ["N", 0.1667, 0.3333, 0.1753], ["N", 0.3333, 0.6667, 0.1753], ["N", 0.3333, 0.1667, 0.1753], ["N", 0.5, 0.5, 0.1753], ["N", 0.6667, 0.8333, 0.1753], ["N", 0.5, 0.0, 0.1753], ["N", 0.6667, 0.3333, 0.1753], ["N", 0.8333, 0.6667, 0.1753], ["N", 0.8333, 0.1667, 0.1753], ["Ga", 0.0, 0.5, 0.216], ["Ga", 0.1667, 0.8333, 0.216], ["Ga", 0.0, 0.0, 0.216], ["Ga", 0.1667, 0.3333, 0.216], ["Ga", 0.3333, 0.6667, 0.216], ["Ga", 0.3333, 0.1667, 0.216], ["Ga", 0.5, 0.5, 0.216], ["Ga", 0.6667, 0.8333, 0.216], ["Ga", 0.5, 0.0, 0.216], ["Ga", 0.6667, 0.3333, 0.216], ["Ga", 0.8333, 0.6667, 0.216], ["Ga", 0.8333, 0.1667, 0.216], ["N", 0.1667, 0.6667, 0.2293], ["N", 0.3333, 1.0, 0.2293], ["N", 0.1667, 0.1667, 0.2293], ["N", 0.3333, 0.5, 0.2293], ["N", 0.5, 0.8333, 0.2293], ["N", 0.5, 0.3333, 0.2293], ["N", 0.6667, 0.6667, 0.2293], ["N", 0.8333, 1.0, 0.2293], ["N", 0.6667, 0.1667, 0.2293], ["N", 0.8333, 0.5, 0.2293], ["N", 0.0, 0.8333, 0.2293], ["N", 1.0, 0.3333, 0.2293], ["H", 0.3333, 1.0, 0.2506], ["H", 0.1667, 0.1667, 0.2506], ["H", 0.3333, 0.5, 0.2506], ["H", 0.5, 0.8333, 0.2506], ["H", 0.6667, 0.6667, 0.2506], ["H", 0.6667, 0.1667, 0.2506], ["H", 0.8333, 0.5, 0.2506], ["H", 0.0, 0.8333, 0.2506], ["H", 1.0, 0.3333, 0.2506], ["Zn", 0.7324, 0.8715, 0.6837], ["Zn", 0.8508, 0.4718, 0.8126], ["O", 0.77, 0.1026, 0.8161], ["O", 0.4627, 0.4847, 0.7765], ["Si", 0.5608, 0.5421, 0.9029], ["Zn", 0.7204, 0.9596, 0.771], ["O", 0.1671, 0.4196, 0.7392], ["O", 0.4437, 0.1369, 0.7379], ["O", 0.8752, 0.3068, 0.7058], ["Zn", 0.379, 0.8516, 0.7608], ["O", 0.2696, 0.087, 0.9662], ["Zn", 0.7672, 0.1389, 0.9118], ["O", 0.2456, 0.1747, 0.7635], ["O", 0.0785, 0.1766, 0.7125], ["O", 0.7066, 0.3901, 0.8422], ["O", 0.6376, 0.0929, 0.7135], ["Zn", 0.9043, 0.8464, 0.9472], ["Si", 0.6797, 0.1761, 0.6318], ["Zn", 0.418, 0.8634, 0.9222], ["O", 0.6875, 0.6872, 0.6656], ["O", 0.9958, 0.7755, 0.6591], ["O", 0.1398, 0.3078, 0.6232], ["O", 0.015, 0.6555, 0.8073], ["Zn", 0.7079, 0.7632, 0.8478], ["Si", 0.557, 0.238, 0.8416], ["O", 0.6462, 0.7991, 0.6212], ["Si", 0.8364, 0.7835, 0.7365], ["Zn", 0.3372, 0.3396, 0.8636], ["O", 0.0505, 0.4201, 0.6658], ["O", 0.1611, 0.0303, 0.8248], ["O", 0.9966, 0.0322, 0.9621], ["O", 0.1814, 0.8878, 0.622], ["O", 0.3231, 0.9744, 0.9173], ["Zn", 0.2433, 0.4994, 0.6452], ["Zn", 0.8253, 0.4994, 0.637], ["Zn", 0.8338, 0.666, 0.6863], ["Zn", 0.1971, 0.4768, 0.8327], ["O", 0.3983, 0.4187, 0.9016], ["O", 0.3969, 0.894, 0.7185], ["Zn", 0.7638, 0.4993, 0.8775], ["O", 0.5545, 0.6686, 0.9186], ["Zn", 0.3687, 0.2774, 0.7934], ["Zn", 0.2797, 0.265, 0.6457], ["Zn", 0.9991, 0.2324, 0.8557], ["Zn", 0.3531, 0.0535, 0.648], ["O", 0.8162, 0.1147, 0.8699], ["O", 0.846, 0.3419, 0.7878], ["O", 0.5869, 0.1109, 0.8503], ["O", 0.6069, 0.8803, 0.8465], ["Si", 0.1857, 0.5702, 0.7329], ["O", 0.1591, 0.0523, 0.6604], ["O", 0.0041, 0.5594, 0.6198], ["Si", 0.8913, 0.232, 0.7972], ["Zn", 0.4591, 0.8092, 0.8172], ["O", 0.5365, 0.8316, 0.6793], ["O", 0.1321, 0.0398, 0.8799], ["Zn", 0.9723, 0.2254, 0.6486], ["Zn", 0.0788, 0.7512, 0.7693], ["O", 0.4391, 0.0949, 0.6819], ["O", 0.9552, 0.8077, 0.7576], ["O", 0.2905, 0.7764, 0.6683], ["Zn", 0.3259, 0.3909, 0.9396], ["O", 0.7405, 0.6183, 0.7259], ["O", 0.6328, 0.6651, 0.8141], ["O", 0.6909, 0.8363, 0.9615], ["O", 0.8633, 0.6784, 0.9622], ["O", 0.3247, 0.6684, 0.9639], ["Si", 0.9923, 0.1702, 0.9496], ["Si", 0.6299, 0.3245, 0.9302], ["O", 0.1784, 0.3621, 0.8648], ["O", 0.3226, 0.6654, 0.6219], ["O", 0.9193, 0.5634, 0.9015], ["O", 0.4805, 0.4658, 0.962], ["Si", 0.3855, 0.7828, 0.6943], ["O", 0.4786, 0.1961, 0.8115], ["O", 0.6125, 0.9316, 0.917], ["Si", 0.3737, 0.065, 0.9464], ["O", 0.1448, 0.3051, 0.9594], ["O", 0.9065, 0.9114, 0.8529], ["O", 0.1874, 0.9736, 0.7225], ["O", 0.2668, 0.9447, 0.7719], ["O", 0.3628, 0.19, 0.6216], ["Zn", 0.941, 0.0128, 0.8902], ["O", 0.8297, 0.0783, 0.6767], ["Si", 0.4767, 0.0656, 0.7117], ["O", 0.0769, 0.8005, 0.8548], ["O", 0.5353, 0.8993, 0.7822], ["Zn", 0.0814, 0.0188, 0.6993], ["Si", 0.475, 0.5482, 0.8084], ["Zn", 0.1273, 0.6999, 0.646], ["Si", 0.0692, 0.9459, 0.851], ["Zn", 0.5966, 0.5882, 0.7512], ["O", 0.5071, 0.5239, 0.622], ["O", 0.7117, 0.3686, 0.96], ["O", 0.1791, 0.8049, 0.9624], ["O", 0.1223, 0.5924, 0.8505], ["O", 0.6467, 0.5976, 0.8738], ["O", 0.902, 0.1393, 0.7713], ["O", 0.8653, 0.5089, 0.6761], ["O", 0.6839, 0.3162, 0.619], ["Zn", 0.2071, 0.3587, 0.7025], ["Zn", 0.4834, 0.8192, 0.64], ["O", 0.4027, 0.3994, 0.8254], ["O", 0.7762, 0.6345, 0.6192], ["O", 0.5355, 0.0276, 0.6227], ["O", 0.816, 0.1691, 0.6201], ["O", 0.7023, 0.2093, 0.6641], ["Zn", 0.323, 0.0911, 0.8889], ["Si", 0.6646, 0.8259, 0.9284], ["O", 0.23, 0.6892, 0.9182], ["O", 0.2007, 0.6744, 0.7579], ["O", 0.861, 0.178, 0.9624], ["O", 0.0648, 0.5668, 0.7123], ["Si", 0.1896, 0.671, 0.9515], ["Si", 0.7614, 0.1643, 0.6912], ["Zn", 0.3117, 0.0088, 0.8107], ["O", 0.6501, 0.4708, 0.9162], ["O", 0.3661, 0.6068, 0.8139], ["Si", 0.651, 0.6585, 0.6331], ["O", 0.7012, 0.2651, 0.9096], ["O", 0.3283, 0.6414, 0.7127], ["O", 0.7138, 0.8092, 0.7497], ["O", 0.4638, 0.2228, 0.9329], ["Si", 0.9641, 0.4534, 0.6896], ["O", 0.0302, 0.3038, 0.8168], ["O", 0.9725, 0.9541, 0.6206], ["Si", 0.1282, 0.721, 0.8328], ["Zn", 0.0781, 0.2079, 0.7511], ["Zn", 0.8855, 0.5459, 0.9406], ["O", 0.9631, 0.1603, 0.9165], ["Si", 0.6925, 0.0493, 0.8459], ["O", 0.0396, 0.5308, 0.9603], ["Si", 0.2765, 0.0598, 0.7483], ["Zn", 0.0971, 0.6154, 0.889], ["O", 0.8143, 0.8628, 0.9143], ["O", 0.8823, 0.8624, 0.7056], ["Si", 0.0657, 0.9161, 0.6407], ["O", 0.449, 0.236, 0.8654], ["O", 0.3113, 0.4117, 0.67], ["O", 0.475, 0.015, 0.9611], ["O", 0.2871, 0.8283, 0.8228]]}, "structure_after_r2scan": {"lattice_angstrom": [[9.567, 5.524, 0.0], [-9.567, 5.524, 0.0], [0.0, 0.0, 48.089]], "sites_fractional": [["Ga", 0.0033, 0.5089, 0.5843], ["Ga", 0.1669, 0.8382, 0.584], ["Ga", 0.9962, 0.9952, 0.5836], ["Ga", 0.1611, 0.3303, 0.5854], ["Ga", 0.3313, 0.6652, 0.5841], ["Ga", 0.3349, 0.1706, 0.5851], ["Ga", 0.4984, 0.5008, 0.5828], ["Ga", 0.6662, 0.8322, 0.5828], ["Ga", 0.5025, 0.0015, 0.5826], ["Ga", 0.6663, 0.333, 0.5812], ["Ga", 0.8284, 0.6636, 0.5819], ["Ga", 0.8356, 0.1696, 0.5816], ["N", 0.1697, 0.6735, 0.5702], ["N", 0.3362, 0.0041, 0.5712], ["N", 0.1642, 0.1643, 0.5713], ["N", 0.329, 0.4967, 0.5708], ["N", 0.4997, 0.8336, 0.5705], ["N", 0.5004, 0.3354, 0.57], ["N", 0.6641, 0.667, 0.5688], ["N", 0.8324, 0.0002, 0.5703], ["N", 0.6669, 0.1662, 0.5689], ["N", 0.8329, 0.4996, 0.5695], ["N", 0.9975, 0.8296, 0.5699], ["N", 0.0008, 0.3389, 0.5706], ["Ga", 0.1672, 0.6678, 0.5298], ["Ga", 0.3336, 0.0009, 0.53], ["Ga", 0.1666, 0.1667, 0.5303], ["Ga", 0.3323, 0.4993, 0.53], ["Ga", 0.4997, 0.8331, 0.5297], ["Ga", 0.4997, 0.3336, 0.5294], ["Ga", 0.6662, 0.6665, 0.5288], ["Ga", 0.8333, 0.9997, 0.5295], ["Ga", 0.6666, 0.1664, 0.5287], ["Ga", 0.8339, 0.5002, 0.5292], ["Ga", 0.9999, 0.8327, 0.5294], ["Ga", 0.0011, 0.335, 0.5298], ["N", 0.0, 0.5, 0.5161], ["N", 0.1667, 0.8333, 0.5161], ["N", 0.0, 0.0, 0.5161], ["N", 0.1667, 0.3333, 0.5161], ["N", 0.3333, 0.6667, 0.5161], ["N", 0.3333, 0.1667, 0.5161], ["N", 0.5, 0.5, 0.5161], ["N", 0.6667, 0.8333, 0.5161], ["N", 0.5, 0.0, 0.5161], ["N", 0.6667, 0.3333, 0.5161], ["N", 0.8333, 0.6667, 0.5161], ["N", 0.8333, 0.1667, 0.5161], ["Ga", 0.0, 0.5, 0.4754], ["Ga", 0.1667, 0.8333, 0.4754], ["Ga", 0.0, 0.0, 0.4754], ["Ga", 0.1667, 0.3333, 0.4754], ["Ga", 0.3333, 0.6667, 0.4754], ["Ga", 0.3333, 0.1667, 0.4754], ["Ga", 0.5, 0.5, 0.4754], ["Ga", 0.6667, 0.8333, 0.4754], ["Ga", 0.5, 0.0, 0.4754], ["Ga", 0.6667, 0.3333, 0.4754], ["Ga", 0.8333, 0.6667, 0.4754], ["Ga", 0.8333, 0.1667, 0.4754], ["N", 0.1667, 0.6667, 0.4621], ["N", 0.3333, 1.0, 0.4621], ["N", 0.1667, 0.1667, 0.4621], ["N", 0.3333, 0.5, 0.4621], ["N", 0.5, 0.8333, 0.4621], ["N", 0.5, 0.3333, 0.4621], ["N", 0.6667, 0.6667, 0.4621], ["N", 0.8333, 1.0, 0.4621], ["N", 0.6667, 0.1667, 0.4621], ["N", 0.8333, 0.5, 0.4621], ["N", 0.0, 0.8333, 0.4621], ["N", 1.0, 0.3333, 0.4621], ["Ga", 0.1667, 0.6667, 0.4214], ["Ga", 0.3333, 1.0, 0.4214], ["Ga", 0.1667, 0.1667, 0.4214], ["Ga", 0.3333, 0.5, 0.4214], ["Ga", 0.5, 0.8333, 0.4214], ["Ga", 0.5, 0.3333, 0.4214], ["Ga", 0.6667, 0.6667, 0.4214], ["Ga", 0.8333, 1.0, 0.4214], ["Ga", 0.6667, 0.1667, 0.4214], ["Ga", 0.8333, 0.5, 0.4214], ["Ga", 0.0, 0.8333, 0.4214], ["Ga", 1.0, 0.3333, 0.4214], ["N", 0.0, 0.5, 0.4081], ["N", 0.1667, 0.8333, 0.4081], ["N", 0.0, 0.0, 0.4081], ["N", 0.1667, 0.3333, 0.4081], ["N", 0.3333, 0.6667, 0.4081], ["N", 0.3333, 0.1667, 0.4081], ["N", 0.5, 0.5, 0.4081], ["N", 0.6667, 0.8333, 0.4081], ["N", 0.5, 0.0, 0.4081], ["N", 0.6667, 0.3333, 0.4081], ["N", 0.8333, 0.6667, 0.4081], ["N", 0.8333, 0.1667, 0.4081], ["Ga", 0.0, 0.5, 0.3674], ["Ga", 0.1667, 0.8333, 0.3674], ["Ga", 0.0, 0.0, 0.3674], ["Ga", 0.1667, 0.3333, 0.3674], ["Ga", 0.3333, 0.6667, 0.3674], ["Ga", 0.3333, 0.1667, 0.3674], ["Ga", 0.5, 0.5, 0.3674], ["Ga", 0.6667, 0.8333, 0.3674], ["Ga", 0.5, 0.0, 0.3674], ["Ga", 0.6667, 0.3333, 0.3674], ["Ga", 0.8333, 0.6667, 0.3674], ["Ga", 0.8333, 0.1667, 0.3674], ["N", 0.1667, 0.6667, 0.3541], ["N", 0.3333, 1.0, 0.3541], ["N", 0.1667, 0.1667, 0.3541], ["N", 0.3333, 0.5, 0.3541], ["N", 0.5, 0.8333, 0.3541], ["N", 0.5, 0.3333, 0.3541], ["N", 0.6667, 0.6667, 0.3541], ["N", 0.8333, 1.0, 0.3541], ["N", 0.6667, 0.1667, 0.3541], ["N", 0.8333, 0.5, 0.3541], ["N", 0.0, 0.8333, 0.3541], ["N", 1.0, 0.3333, 0.3541], ["H", 0.3333, 1.0, 0.3329], ["H", 0.1667, 0.1667, 0.3329], ["H", 0.3333, 0.5, 0.3329], ["H", 0.5, 0.8333, 0.3329], ["H", 0.6667, 0.6667, 0.3329], ["H", 0.6667, 0.1667, 0.3329], ["H", 0.8333, 0.5, 0.3329], ["H", 0.0, 0.8333, 0.3329], ["H", 1.0, 0.3333, 0.3329], ["Ga", 0.0041, 0.502, 0.0001], ["Ga", 0.1698, 0.8338, 1.0], ["Ga", 0.0031, 0.0059, 0.0013], ["Ga", 0.1683, 0.3351, 0.9997], ["Ga", 0.3351, 0.666, 0.0018], ["Ga", 0.3291, 0.1606, 0.0009], ["Ga", 0.4968, 0.4945, 0.9983], ["Ga", 0.6674, 0.8315, 0.9996], ["Ga", 0.4975, 0.001, 0.9997], ["Ga", 0.6688, 0.3358, 0.9985], ["Ga", 0.835, 0.6663, 0.0], ["Ga", 0.8326, 0.1665, 0.0006], ["N", 0.1671, 0.6662, 0.0146], ["N", 0.3331, 0.9966, 0.0149], ["N", 0.1681, 0.1707, 0.0139], ["N", 0.3328, 0.4982, 0.0136], ["N", 0.5031, 0.836, 0.0125], ["N", 0.5002, 0.3278, 0.0127], ["N", 0.6655, 0.6633, 0.0126], ["N", 0.8323, 0.999, 0.0137], ["N", 0.6669, 0.1679, 0.0123], ["N", 0.8359, 0.4997, 0.0128], ["N", 0.003, 0.8375, 0.0126], ["N", 0.0017, 0.3348, 0.0131], ["Ga", 0.1665, 0.6667, 0.0543], ["Ga", 0.3333, 0.9992, 0.0544], ["Ga", 0.1672, 0.1677, 0.0542], ["Ga", 0.3333, 0.4992, 0.0539], ["Ga", 0.5008, 0.8344, 0.0536], ["Ga", 0.5003, 0.3326, 0.0533], ["Ga", 0.6661, 0.6658, 0.0533], ["Ga", 0.8328, 0.9996, 0.054], ["Ga", 0.6663, 0.1671, 0.0534], ["Ga", 0.8336, 0.4997, 0.0536], ["Ga", 0.0008, 0.834, 0.0536], ["Ga", 0.0008, 0.3341, 0.0538], ["N", 0.0, 0.5, 0.0673], ["N", 0.1667, 0.8333, 0.0673], ["N", 0.0, 0.0, 0.0673], ["N", 0.1667, 0.3333, 0.0673], ["N", 0.3333, 0.6667, 0.0673], ["N", 0.3333, 0.1667, 0.0673], ["N", 0.5, 0.5, 0.0673], ["N", 0.6667, 0.8333, 0.0673], ["N", 0.5, 0.0, 0.0673], ["N", 0.6667, 0.3333, 0.0673], ["N", 0.8333, 0.6667, 0.0673], ["N", 0.8333, 0.1667, 0.0673], ["Ga", 0.0, 0.5, 0.108], ["Ga", 0.1667, 0.8333, 0.108], ["Ga", 0.0, 0.0, 0.108], ["Ga", 0.1667, 0.3333, 0.108], ["Ga", 0.3333, 0.6667, 0.108], ["Ga", 0.3333, 0.1667, 0.108], ["Ga", 0.5, 0.5, 0.108], ["Ga", 0.6667, 0.8333, 0.108], ["Ga", 0.5, 0.0, 0.108], ["Ga", 0.6667, 0.3333, 0.108], ["Ga", 0.8333, 0.6667, 0.108], ["Ga", 0.8333, 0.1667, 0.108], ["N", 0.1667, 0.6667, 0.1213], ["N", 0.3333, 1.0, 0.1213], ["N", 0.1667, 0.1667, 0.1213], ["N", 0.3333, 0.5, 0.1213], ["N", 0.5, 0.8333, 0.1213], ["N", 0.5, 0.3333, 0.1213], ["N", 0.6667, 0.6667, 0.1213], ["N", 0.8333, 1.0, 0.1213], ["N", 0.6667, 0.1667, 0.1213], ["N", 0.8333, 0.5, 0.1213], ["N", 0.0, 0.8333, 0.1213], ["N", 1.0, 0.3333, 0.1213], ["Ga", 0.1667, 0.6667, 0.162], ["Ga", 0.3333, 1.0, 0.162], ["Ga", 0.1667, 0.1667, 0.162], ["Ga", 0.3333, 0.5, 0.162], ["Ga", 0.5, 0.8333, 0.162], ["Ga", 0.5, 0.3333, 0.162], ["Ga", 0.6667, 0.6667, 0.162], ["Ga", 0.8333, 1.0, 0.162], ["Ga", 0.6667, 0.1667, 0.162], ["Ga", 0.8333, 0.5, 0.162], ["Ga", 0.0, 0.8333, 0.162], ["Ga", 1.0, 0.3333, 0.162], ["N", 0.0, 0.5, 0.1753], ["N", 0.1667, 0.8333, 0.1753], ["N", 0.0, 0.0, 0.1753], ["N", 0.1667, 0.3333, 0.1753], ["N", 0.3333, 0.6667, 0.1753], ["N", 0.3333, 0.1667, 0.1753], ["N", 0.5, 0.5, 0.1753], ["N", 0.6667, 0.8333, 0.1753], ["N", 0.5, 0.0, 0.1753], ["N", 0.6667, 0.3333, 0.1753], ["N", 0.8333, 0.6667, 0.1753], ["N", 0.8333, 0.1667, 0.1753], ["Ga", 0.0, 0.5, 0.216], ["Ga", 0.1667, 0.8333, 0.216], ["Ga", 0.0, 0.0, 0.216], ["Ga", 0.1667, 0.3333, 0.216], ["Ga", 0.3333, 0.6667, 0.216], ["Ga", 0.3333, 0.1667, 0.216], ["Ga", 0.5, 0.5, 0.216], ["Ga", 0.6667, 0.8333, 0.216], ["Ga", 0.5, 0.0, 0.216], ["Ga", 0.6667, 0.3333, 0.216], ["Ga", 0.8333, 0.6667, 0.216], ["Ga", 0.8333, 0.1667, 0.216], ["N", 0.1667, 0.6667, 0.2293], ["N", 0.3333, 1.0, 0.2293], ["N", 0.1667, 0.1667, 0.2293], ["N", 0.3333, 0.5, 0.2293], ["N", 0.5, 0.8333, 0.2293], ["N", 0.5, 0.3333, 0.2293], ["N", 0.6667, 0.6667, 0.2293], ["N", 0.8333, 1.0, 0.2293], ["N", 0.6667, 0.1667, 0.2293], ["N", 0.8333, 0.5, 0.2293], ["N", 0.0, 0.8333, 0.2293], ["N", 1.0, 0.3333, 0.2293], ["H", 0.3333, 1.0, 0.2506], ["H", 0.1667, 0.1667, 0.2506], ["H", 0.3333, 0.5, 0.2506], ["H", 0.5, 0.8333, 0.2506], ["H", 0.6667, 0.6667, 0.2506], ["H", 0.6667, 0.1667, 0.2506], ["H", 0.8333, 0.5, 0.2506], ["H", 0.0, 0.8333, 0.2506], ["H", 1.0, 0.3333, 0.2506], ["Zn", 0.7212, 0.8599, 0.6844], ["Zn", 0.8443, 0.4618, 0.8121], ["O", 0.7614, 0.0917, 0.8161], ["O", 0.4576, 0.4813, 0.7764], ["Si", 0.554, 0.5384, 0.9025], ["Zn", 0.7112, 0.9515, 0.7717], ["O", 0.1636, 0.4053, 0.7428], ["O", 0.4363, 0.1211, 0.7363], ["O", 0.8589, 0.2921, 0.7075], ["Zn", 0.3688, 0.838, 0.7614], ["O", 0.2667, 0.0802, 0.9662], ["Zn", 0.7621, 0.1355, 0.9109], ["O", 0.2459, 0.1686, 0.7632], ["O", 0.0754, 0.1754, 0.7125], ["O", 0.7009, 0.3844, 0.842], ["O", 0.626, 0.0695, 0.7128], ["Zn", 0.8979, 0.8439, 0.9474], ["Si", 0.6817, 0.1712, 0.632], ["Zn", 0.4104, 0.8533, 0.9191], ["O", 0.6797, 0.6764, 0.6659], ["O", 0.9829, 0.7684, 0.659], ["O", 0.1479, 0.3221, 0.6237], ["O", 0.0066, 0.6465, 0.8076], ["Zn", 0.7033, 0.761, 0.8478], ["Si", 0.5513, 0.2327, 0.8415], ["O", 0.6463, 0.7928, 0.6212], ["Si", 0.8283, 0.7749, 0.7368], ["Zn", 0.3345, 0.3344, 0.8625], ["O", 0.0386, 0.4017, 0.6681], ["O", 0.1556, 0.0219, 0.8264], ["O", 0.9931, 0.0307, 0.9621], ["O", 0.1706, 0.8836, 0.6222], ["O", 0.3218, 0.9675, 0.9172], ["Zn", 0.2282, 0.5231, 0.65], ["Zn", 0.8263, 0.4926, 0.6381], ["Zn", 0.8248, 0.6547, 0.6873], ["Zn", 0.1877, 0.4675, 0.8324], ["O", 0.3907, 0.4172, 0.901], ["O", 0.3802, 0.8726, 0.7181], ["Zn", 0.757, 0.4955, 0.877], ["O", 0.5485, 0.6639, 0.919], ["Zn", 0.3753, 0.2781, 0.792], ["Zn", 0.3304, 0.3431, 0.6408], ["Zn", 0.9895, 0.221, 0.8542], ["Zn", 0.3363, 0.0918, 0.6532], ["O", 0.8086, 0.1092, 0.8698], ["O", 0.8272, 0.3265, 0.7873], ["O", 0.58, 0.1053, 0.8505], ["O", 0.5973, 0.8738, 0.8475], ["Si", 0.1797, 0.5537, 0.7361], ["O", 0.1426, 0.0433, 0.6612], ["O", 0.0053, 0.5537, 0.6209], ["Si", 0.8796, 0.222, 0.7966], ["Zn", 0.4509, 0.8013, 0.818], ["O", 0.5209, 0.8132, 0.6794], ["O", 0.1257, 0.0262, 0.8817], ["Zn", 0.979, 0.2194, 0.6489], ["Zn", 0.0709, 0.7419, 0.7697], ["O", 0.4302, 0.0626, 0.6802], ["O", 0.9461, 0.7969, 0.7579], ["O", 0.2549, 0.7095, 0.6717], ["Zn", 0.3194, 0.3948, 0.9389], ["O", 0.7304, 0.6103, 0.726], ["O", 0.6275, 0.6666, 0.8137], ["O", 0.686, 0.8329, 0.9615], ["O", 0.8619, 0.6772, 0.9623], ["O", 0.3164, 0.6531, 0.9639], ["Si", 0.9881, 0.1686, 0.9496], ["Si", 0.622, 0.3196, 0.93], ["O", 0.1701, 0.3458, 0.8632], ["O", 0.3288, 0.6746, 0.6219], ["O", 0.9111, 0.5604, 0.9015], ["O", 0.4678, 0.4545, 0.9625], ["Si", 0.3712, 0.7547, 0.6958], ["O", 0.4727, 0.1887, 0.8113], ["O", 0.6057, 0.9267, 0.9169], ["Si", 0.3711, 0.0585, 0.9463], ["O", 0.1403, 0.3038, 0.9595], ["O", 0.9013, 0.906, 0.854], ["O", 0.1777, 0.9657, 0.7223], ["O", 0.2599, 0.9358, 0.7717], ["O", 0.3604, 0.2063, 0.6225], ["Zn", 0.9385, 0.0101, 0.8909], ["O", 0.8221, 0.0657, 0.6769], ["Si", 0.4659, 0.0427, 0.711], ["O", 0.0671, 0.7885, 0.8554], ["O", 0.526, 0.8878, 0.7825], ["Zn", 0.0694, 0.0125, 0.6999], ["Si", 0.4709, 0.5452, 0.8084], ["Zn", 0.1182, 0.7053, 0.6473], ["Si", 0.0628, 0.9363, 0.8523], ["Zn", 0.5837, 0.5913, 0.7504], ["O", 0.5048, 0.5168, 0.6219], ["O", 0.7029, 0.3656, 0.96], ["O", 0.1845, 0.8024, 0.9626], ["O", 0.1154, 0.5837, 0.8507], ["O", 0.6411, 0.5951, 0.8736], ["O", 0.8941, 0.1283, 0.7714], ["O", 0.8656, 0.5036, 0.6776], ["O", 0.6823, 0.3107, 0.6196], ["Zn", 0.2078, 0.3533, 0.7023], ["Zn", 0.4909, 0.824, 0.6397], ["O", 0.4071, 0.3967, 0.8251], ["O", 0.7721, 0.6256, 0.6193], ["O", 0.5444, 0.0215, 0.622], ["O", 0.8223, 0.1716, 0.6206], ["O", 0.6977, 0.2008, 0.6645], ["Zn", 0.3205, 0.0897, 0.8896], ["Si", 0.6586, 0.8219, 0.9285], ["O", 0.2243, 0.681, 0.918], ["O", 0.1911, 0.6605, 0.7603], ["O", 0.8575, 0.1757, 0.9628], ["O", 0.0584, 0.5462, 0.7151], ["Si", 0.1866, 0.6647, 0.9514], ["Si", 0.7534, 0.1508, 0.6914], ["Zn", 0.3035, 0.0022, 0.8107], ["O", 0.6408, 0.4653, 0.916], ["O", 0.3587, 0.5987, 0.8146], ["Si", 0.65, 0.6532, 0.6333], ["O", 0.6973, 0.2627, 0.9098], ["O", 0.3284, 0.6264, 0.7174], ["O", 0.7063, 0.8026, 0.7498], ["O", 0.4559, 0.2153, 0.9317], ["Si", 0.9557, 0.439, 0.6919], ["O", 0.0181, 0.2997, 0.8162], ["O", 0.9626, 0.9494, 0.6205], ["Si", 0.1201, 0.7119, 0.833], ["Zn", 0.073, 0.2012, 0.7516], ["Zn", 0.8784, 0.5412, 0.9405], ["O", 0.958, 0.1576, 0.9165], ["Si", 0.6841, 0.0424, 0.846], ["O", 0.034, 0.5286, 0.9603], ["Si", 0.2711, 0.0504, 0.7478], ["Zn", 0.0882, 0.6124, 0.8889], ["O", 0.8082, 0.8592, 0.9144], ["O", 0.8736, 0.8547, 0.706], ["Si", 0.055, 0.9109, 0.6408], ["O", 0.4446, 0.2319, 0.8654], ["O", 0.319, 0.4399, 0.6716], ["O", 0.4777, 0.0187, 0.9617], ["O", 0.2791, 0.8215, 0.8233]]}, "definitions": "The barrier for holes is the channel's valence edge less the insulator's, and that for electrons is the insulator's conduction edge less the channel's. By our own rule, the glass's valence edge passes over one filled level for every 20 anions, which in oxides usually puts it 0.2 to 0.7 eV under the highest, and with nitrogen can put it further. Its conduction edge passes over up to as many empty levels that are spread over fewer than ten atoms.", "run_times": ["r²SCAN and HSE06 on the channel's crystal (4 atoms): 11 s on 16 vCPUs (Intel Xeon).", "melt, quench and vibrations of the glass with PET-MAD, 6 runs (127 atoms): 2,845 to 3,026 s each on 4 vCPUs (AMD EPYC).", "r²SCAN relaxation of the glass in the DFT code, 6 runs (127 atoms): 466 to 552 s each on 16 vCPUs (AMD EPYC, Intel Xeon).", "levels of the glass in the DFT code, once with HSE06 and twice with dielectric-dependent PBE0, 6 runs (127 atoms): 373 to 699 s each on 16 vCPUs (AMD EPYC).", "melt and quench of the insulator on the channel with PET-MAD, 10 runs (309 atoms): 1,038 to 3,419 s each on 16 vCPUs (AMD EPYC, Intel Xeon).", "r²SCAN relaxation of the stack in the DFT code, 10 runs (399 atoms): 291 to 876 s each on 16 vCPUs (AMD EPYC, Intel Xeon)."]}